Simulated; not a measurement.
{"formula": "Mg2ZnMoN4", "space_group": "I-42m", "property": "electronic permittivity and Born charges", "method": {"name": "HSE06 perturbation theory, with the ions held, on the structure from r²SCAN", "program": "dft", "known_error": "In our tests of HSE06 on 19 crystals without moments, the electronic permittivity was typically 2% from the measured one, and at worst 35% too low."}, "notes": ["The indices and the reflectance, at normal incidence, hold well below the gap and above the vibrations, and the polarisability is by Clausius and Mossotti's relation. A single permittivity is a mean over directions, and the single index and the reflectance follow from the mean electronic permittivity. The principal indices are listed lowest first, and the birefringence is their spread.", "Tensors have x along a and y in the plane of a and b, and a Born tensor is that of the atom at its site's listed position, with a row for each direction of the field.", "The structure's stability wasn't tested in HSE06.", "The remaining notes are on the crystal's structure and ground state.", "The gap in r²SCAN is typically 20 to 30% too narrow, by our tests."], "values": {"electronic_permittivity": 5.33, "refractive_index": 2.31, "principal_refractive_indices": [2.177, 2.372, 2.372], "birefringence": 0.194, "reflectance_below_the_gap": 0.156, "electronic_polarisability_Å3_per_formula_unit": 14.2, "electronic_permittivity_tensor": [[5.63, 0, 0], [0, 5.63, 0], [0, 0, 4.74]], "born_charges_e": [{"site": "Mg", "mean": 2.15, "tensor": [[1.84, 0.47, 0], [-0.47, 1.84, 0], [0, 0, 2.76]]}, {"site": "Zn", "mean": 2.24, "tensor": [[2.93, 0, 0], [0, 2.93, 0], [0, 0, 0.86]]}, {"site": "Mo", "mean": 3.82, "tensor": [[4.18, 0, 0], [0, 4.18, 0], [0, 0, 3.12]]}, {"site": "N", "mean": -2.59, "tensor": [[-2.7, -1.15, 1.05], [-1.15, -2.7, 1.05], [0.74, 0.74, -2.38]]}]}, "structure": {"cell": {"a": 4.641, "c": 9.326}, "sites": [["Mg", "4d", 0, 0.5, 0.25], ["Zn", "2a", 0, 0, 0], ["Mo", "2b", 0, 0, 0.5], ["N", "8i", 0.2316, 0.2316, 0.3846]], "relaxed_in": "r²SCAN", "starting_structure": "a calculated one from the Alexandria database"}, "ground_state": {"method": "r²SCAN", "program": "dft", "energy_above_hull_meV_per_atom": 34, "magnetic_order": "none"}, "run_times": {"this_property": ["HSE06 single point (8 atoms, 75 k-points): 12 s on 16 vCPUs (Intel Xeon).", "HSE06 DFPT permittivity and Born charges with their ground state (8 atoms, 75 k-points, further k-points of its own for the field's response): 39 s on 16 vCPUs (Intel Xeon).", "Together these used 14 vCPU-minutes."]}}